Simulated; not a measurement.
{"material": "amorphous Ti₀.₇Zn₀.₃O₁.₂₄N₀.₃₁ on GaN", "family": "amorphous insulators on GaN and silicon carbide", "design": {"channel": "GaN", "host": "Ti", "guest": "Zn", "share": 0.3, "nitrogen": 0.2}, "what": "one periodic stack of amorphous Ti₀.₇Zn₀.₃O₁.₂₄N₀.₃₁ and GaN(0001), with two interfaces", "formula": "Ga120Ti33Zn14H18N136O65", "method": "Quenched from the melt with the learned potential PET-MAD, and partly relaxed in r²SCAN with the channel's inner planes held. The barriers use this stack's line-up, HSE06 edges for the channel, and dielectric-dependent PBE0 edges for the vibrating glass. The channel is two mirrored halves, whose backs are capped with hydrogen and face each other across a gap.", "check_against_measurements": {"summary": "Barriers for holes were compared with 18 photoemission values from three groups, mostly of simple oxides on GaN. A change of insulator within one group's values was 0.63 eV off, against 1.03 eV for predicting no change, but among the metal oxides alone it was hardly better than predicting no change. Barriers for electrons failed the same check (1.6 eV off, no better than no change), and oxynitrides, the interface's own dipole and the other properties are unchecked.", "properties": {"barrier for holes": {"bar": "missed, with an error in a change of 0.63 eV, where 0.5 was allowed and predicting no change gives 1.03", "least_change_taken_as_resolved": "0.65 eV"}}, "failed": {"barrier for electrons": "an error in a change of 1.63 eV, against a bar of 0.50 and 1.60 for predicting no change"}}, "known_limit": "Against 12 measured cases on GaN and SiC, ten of this method's conduction edges were within about 0.8 eV, as often high as low. MgO's was about 3 eV too low, and that of an oxide of Al and Ti 1.5 eV too high. So a change in the barrier for electrons between insulators was no better than predicting none.", "caveats": ["By our own rule, a cell is partly crystallised if its cations' strongest Bragg peak is over half a perfect crystal's. Glassy ones have 0.15 to 0.4 of it, and some lie between.", "The hybrid's gaps of these glasses can miss those of real films by about 2 eV either way. Silica's is 9.9 eV against a measured 8.9 (Afanas'ev and Stesmans, 2000), and MgO's barriers on GaN are 2.3 eV for holes and 0.1 for electrons, against a measured 1.2 and 2.8 (Supardan and colleagues, 2019)."], "against_photoemission": "This very pair wasn't compared. In the check's TiO₂ on GaN, the insulator's conduction edge over the channel's valence edge is 0.53 eV above one group's measured value, and the barrier for holes is 0.34 eV above one group's measured value. Nitrogen moves the valence edge, and this design may miss by another amount.", "quench_ps": 14.1, "partly_crystallised": false, "strongest_bragg_peak_of_the_cations": 0.322, "barriers_ev": {"electrons": 0.327, "holes": 0.105}, "r2scan_gap_at_one_k_point_ev": 2.111, "largest_force_left_ev_angstrom": 0.062, "structure_from_learned_potential": {"lattice_angstrom": [[9.567, 5.524, 0.0], [-9.567, 5.524, 0.0], [0.0, 0.0, 46.098]], "sites_fractional": [["Ga", 0.9903, 0.4928, 0.6085], ["Ga", 0.1643, 0.8352, 0.6109], ["Ga", 0.9972, 0.9994, 0.6075], ["Ga", 0.1626, 0.3307, 0.6074], ["Ga", 0.3306, 0.6641, 0.6088], ["Ga", 0.3313, 0.1678, 0.6081], ["Ga", 0.497, 0.4972, 0.6082], ["Ga", 0.6645, 0.8301, 0.6065], ["Ga", 0.4986, 0.9994, 0.6115], ["Ga", 0.6645, 0.3339, 0.6085], ["Ga", 0.8331, 0.6648, 0.6088], ["Ga", 0.8319, 0.1645, 0.6083], ["N", 0.1613, 0.6651, 0.597], ["N", 0.3336, 0.9996, 0.5962], ["N", 0.1659, 0.167, 0.5938], ["N", 0.3305, 0.4978, 0.5943], ["N", 0.4957, 0.8331, 0.5954], ["N", 0.4975, 0.3317, 0.5942], ["N", 0.6648, 0.6624, 0.595], ["N", 0.831, 0.998, 0.5936], ["N", 0.664, 0.1652, 0.5963], ["N", 0.8283, 0.4983, 0.5934], ["N", 0.9985, 0.8324, 0.5951], ["N", 0.9971, 0.3303, 0.5942], ["Ga", 0.1657, 0.6667, 0.5533], ["Ga", 0.3337, 0.9997, 0.5531], ["Ga", 0.167, 0.167, 0.5519], ["Ga", 0.3331, 0.4996, 0.5521], ["Ga", 0.4991, 0.8338, 0.5526], ["Ga", 0.4998, 0.3332, 0.5521], ["Ga", 0.6668, 0.6657, 0.5523], ["Ga", 0.8336, 0.0001, 0.5518], ["Ga", 0.666, 0.1662, 0.553], ["Ga", 0.8325, 0.4999, 0.5519], ["Ga", 0.0, 0.833, 0.5526], ["Ga", 0.9995, 0.3329, 0.552], ["N", 0.0, 0.5, 0.5384], ["N", 0.1667, 0.8333, 0.5384], ["N", 0.0, 0.0, 0.5384], ["N", 0.1667, 0.3333, 0.5384], ["N", 0.3333, 0.6667, 0.5384], ["N", 0.3333, 0.1667, 0.5384], ["N", 0.5, 0.5, 0.5384], ["N", 0.6667, 0.8333, 0.5384], ["N", 0.5, 0.0, 0.5384], ["N", 0.6667, 0.3333, 0.5384], ["N", 0.8333, 0.6667, 0.5384], ["N", 0.8333, 0.1667, 0.5384], ["Ga", 0.0, 0.5, 0.496], ["Ga", 0.1667, 0.8333, 0.496], ["Ga", 0.0, 0.0, 0.496], ["Ga", 0.1667, 0.3333, 0.496], ["Ga", 0.3333, 0.6667, 0.496], ["Ga", 0.3333, 0.1667, 0.496], ["Ga", 0.5, 0.5, 0.496], ["Ga", 0.6667, 0.8333, 0.496], ["Ga", 0.5, 0.0, 0.496], ["Ga", 0.6667, 0.3333, 0.496], ["Ga", 0.8333, 0.6667, 0.496], ["Ga", 0.8333, 0.1667, 0.496], ["N", 0.1667, 0.6667, 0.4821], ["N", 0.3333, 1.0, 0.4821], ["N", 0.1667, 0.1667, 0.4821], ["N", 0.3333, 0.5, 0.4821], ["N", 0.5, 0.8333, 0.4821], ["N", 0.5, 0.3333, 0.4821], ["N", 0.6667, 0.6667, 0.4821], ["N", 0.8333, 1.0, 0.4821], ["N", 0.6667, 0.1667, 0.4821], ["N", 0.8333, 0.5, 0.4821], ["N", 0.0, 0.8333, 0.4821], ["N", 1.0, 0.3333, 0.4821], ["Ga", 0.1667, 0.6667, 0.4396], ["Ga", 0.3333, 1.0, 0.4396], ["Ga", 0.1667, 0.1667, 0.4396], ["Ga", 0.3333, 0.5, 0.4396], ["Ga", 0.5, 0.8333, 0.4396], ["Ga", 0.5, 0.3333, 0.4396], ["Ga", 0.6667, 0.6667, 0.4396], ["Ga", 0.8333, 1.0, 0.4396], ["Ga", 0.6667, 0.1667, 0.4396], ["Ga", 0.8333, 0.5, 0.4396], ["Ga", 0.0, 0.8333, 0.4396], ["Ga", 1.0, 0.3333, 0.4396], ["N", 0.0, 0.5, 0.4257], ["N", 0.1667, 0.8333, 0.4257], ["N", 0.0, 0.0, 0.4257], ["N", 0.1667, 0.3333, 0.4257], ["N", 0.3333, 0.6667, 0.4257], ["N", 0.3333, 0.1667, 0.4257], ["N", 0.5, 0.5, 0.4257], ["N", 0.6667, 0.8333, 0.4257], ["N", 0.5, 0.0, 0.4257], ["N", 0.6667, 0.3333, 0.4257], ["N", 0.8333, 0.6667, 0.4257], ["N", 0.8333, 0.1667, 0.4257], ["Ga", 0.0, 0.5, 0.3833], ["Ga", 0.1667, 0.8333, 0.3833], ["Ga", 0.0, 0.0, 0.3833], ["Ga", 0.1667, 0.3333, 0.3833], ["Ga", 0.3333, 0.6667, 0.3833], ["Ga", 0.3333, 0.1667, 0.3833], ["Ga", 0.5, 0.5, 0.3833], ["Ga", 0.6667, 0.8333, 0.3833], ["Ga", 0.5, 0.0, 0.3833], ["Ga", 0.6667, 0.3333, 0.3833], ["Ga", 0.8333, 0.6667, 0.3833], ["Ga", 0.8333, 0.1667, 0.3833], ["N", 0.1667, 0.6667, 0.3694], ["N", 0.3333, 1.0, 0.3694], ["N", 0.1667, 0.1667, 0.3694], ["N", 0.3333, 0.5, 0.3694], ["N", 0.5, 0.8333, 0.3694], ["N", 0.5, 0.3333, 0.3694], ["N", 0.6667, 0.6667, 0.3694], ["N", 0.8333, 1.0, 0.3694], ["N", 0.6667, 0.1667, 0.3694], ["N", 0.8333, 0.5, 0.3694], ["N", 0.0, 0.8333, 0.3694], ["N", 1.0, 0.3333, 0.3694], ["H", 0.3333, 1.0, 0.3473], ["H", 0.1667, 0.1667, 0.3473], ["H", 0.3333, 0.5, 0.3473], ["H", 0.5, 0.8333, 0.3473], ["H", 0.6667, 0.6667, 0.3473], ["H", 0.6667, 0.1667, 0.3473], ["H", 0.8333, 0.5, 0.3473], ["H", 0.0, 0.8333, 0.3473], ["H", 1.0, 0.3333, 0.3473], ["Ga", 0.0051, 0.5092, 0.9963], ["Ga", 0.1715, 0.8398, 0.0013], ["Ga", 0.0072, 0.0076, 0.0014], ["Ga", 0.1711, 0.3404, 0.0004], ["Ga", 0.3409, 0.6743, 0.9994], ["Ga", 0.3407, 0.1747, 0.0028], ["Ga", 0.5055, 0.5051, 0.0004], ["Ga", 0.6722, 0.8382, 0.0007], ["Ga", 0.5085, 0.0061, 0.0008], ["Ga", 0.6723, 0.3407, 0.0006], ["Ga", 0.8409, 0.6764, 0.9996], ["Ga", 0.8373, 0.1748, 0.0008], ["N", 0.1725, 0.6721, 0.0133], ["N", 0.3404, 0.0061, 0.0137], ["N", 0.1724, 0.1744, 0.015], ["N", 0.3393, 0.5065, 0.0139], ["N", 0.5058, 0.8387, 0.0146], ["N", 0.5065, 0.3411, 0.015], ["N", 0.6717, 0.6708, 0.0138], ["N", 0.8387, 0.0068, 0.0134], ["N", 0.6708, 0.1737, 0.015], ["N", 0.8398, 0.5087, 0.0131], ["N", 0.0051, 0.8402, 0.0148], ["N", 0.005, 0.3422, 0.0135], ["Ga", 0.1669, 0.6662, 0.0557], ["Ga", 0.3343, 0.0003, 0.0565], ["Ga", 0.1671, 0.1679, 0.0569], ["Ga", 0.3342, 0.5009, 0.0562], ["Ga", 0.5003, 0.8335, 0.0565], ["Ga", 0.5015, 0.3349, 0.0569], ["Ga", 0.6675, 0.6669, 0.0563], ["Ga", 0.8339, 0.001, 0.0563], ["Ga", 0.6672, 0.1676, 0.0567], ["Ga", 0.8352, 0.5014, 0.0556], ["Ga", 0.0003, 0.8337, 0.0567], ["Ga", 0.0009, 0.3354, 0.0558], ["N", 0.0, 0.5, 0.0702], ["N", 0.1667, 0.8333, 0.0702], ["N", 0.0, 0.0, 0.0702], ["N", 0.1667, 0.3333, 0.0702], ["N", 0.3333, 0.6667, 0.0702], ["N", 0.3333, 0.1667, 0.0702], ["N", 0.5, 0.5, 0.0702], ["N", 0.6667, 0.8333, 0.0702], ["N", 0.5, 0.0, 0.0702], ["N", 0.6667, 0.3333, 0.0702], ["N", 0.8333, 0.6667, 0.0702], ["N", 0.8333, 0.1667, 0.0702], ["Ga", 0.0, 0.5, 0.1127], ["Ga", 0.1667, 0.8333, 0.1127], ["Ga", 0.0, 0.0, 0.1127], ["Ga", 0.1667, 0.3333, 0.1127], ["Ga", 0.3333, 0.6667, 0.1127], ["Ga", 0.3333, 0.1667, 0.1127], ["Ga", 0.5, 0.5, 0.1127], ["Ga", 0.6667, 0.8333, 0.1127], ["Ga", 0.5, 0.0, 0.1127], ["Ga", 0.6667, 0.3333, 0.1127], ["Ga", 0.8333, 0.6667, 0.1127], ["Ga", 0.8333, 0.1667, 0.1127], ["N", 0.1667, 0.6667, 0.1266], ["N", 0.3333, 1.0, 0.1266], ["N", 0.1667, 0.1667, 0.1266], ["N", 0.3333, 0.5, 0.1266], ["N", 0.5, 0.8333, 0.1266], ["N", 0.5, 0.3333, 0.1266], ["N", 0.6667, 0.6667, 0.1266], ["N", 0.8333, 1.0, 0.1266], ["N", 0.6667, 0.1667, 0.1266], ["N", 0.8333, 0.5, 0.1266], ["N", 0.0, 0.8333, 0.1266], ["N", 1.0, 0.3333, 0.1266], ["Ga", 0.1667, 0.6667, 0.169], ["Ga", 0.3333, 1.0, 0.169], ["Ga", 0.1667, 0.1667, 0.169], ["Ga", 0.3333, 0.5, 0.169], ["Ga", 0.5, 0.8333, 0.169], ["Ga", 0.5, 0.3333, 0.169], ["Ga", 0.6667, 0.6667, 0.169], ["Ga", 0.8333, 1.0, 0.169], ["Ga", 0.6667, 0.1667, 0.169], ["Ga", 0.8333, 0.5, 0.169], ["Ga", 0.0, 0.8333, 0.169], ["Ga", 1.0, 0.3333, 0.169], ["N", 0.0, 0.5, 0.1829], ["N", 0.1667, 0.8333, 0.1829], ["N", 0.0, 0.0, 0.1829], ["N", 0.1667, 0.3333, 0.1829], ["N", 0.3333, 0.6667, 0.1829], ["N", 0.3333, 0.1667, 0.1829], ["N", 0.5, 0.5, 0.1829], ["N", 0.6667, 0.8333, 0.1829], ["N", 0.5, 0.0, 0.1829], ["N", 0.6667, 0.3333, 0.1829], ["N", 0.8333, 0.6667, 0.1829], ["N", 0.8333, 0.1667, 0.1829], ["Ga", 0.0, 0.5, 0.2254], ["Ga", 0.1667, 0.8333, 0.2254], ["Ga", 0.0, 0.0, 0.2254], ["Ga", 0.1667, 0.3333, 0.2254], ["Ga", 0.3333, 0.6667, 0.2254], ["Ga", 0.3333, 0.1667, 0.2254], ["Ga", 0.5, 0.5, 0.2254], ["Ga", 0.6667, 0.8333, 0.2254], ["Ga", 0.5, 0.0, 0.2254], ["Ga", 0.6667, 0.3333, 0.2254], ["Ga", 0.8333, 0.6667, 0.2254], ["Ga", 0.8333, 0.1667, 0.2254], ["N", 0.1667, 0.6667, 0.2392], ["N", 0.3333, 1.0, 0.2392], ["N", 0.1667, 0.1667, 0.2392], ["N", 0.3333, 0.5, 0.2392], ["N", 0.5, 0.8333, 0.2392], ["N", 0.5, 0.3333, 0.2392], ["N", 0.6667, 0.6667, 0.2392], ["N", 0.8333, 1.0, 0.2392], ["N", 0.6667, 0.1667, 0.2392], ["N", 0.8333, 0.5, 0.2392], ["N", 0.0, 0.8333, 0.2392], ["N", 1.0, 0.3333, 0.2392], ["H", 0.3333, 1.0, 0.2614], ["H", 0.1667, 0.1667, 0.2614], ["H", 0.3333, 0.5, 0.2614], ["H", 0.5, 0.8333, 0.2614], ["H", 0.6667, 0.6667, 0.2614], ["H", 0.6667, 0.1667, 0.2614], ["H", 0.8333, 0.5, 0.2614], ["H", 0.0, 0.8333, 0.2614], ["H", 1.0, 0.3333, 0.2614], ["O", 0.6771, 0.0427, 0.9113], ["O", 0.9216, 0.4377, 0.6453], ["O", 0.4501, 0.164, 0.6964], ["O", 0.329, 0.6328, 0.6483], ["Ti", 0.1621, 0.026, 0.6684], ["O", 0.7911, 0.2205, 0.8528], ["N", 0.6351, 0.4004, 0.8471], ["O", 0.3726, 0.3637, 0.6979], ["Ti", 0.1585, 0.5747, 0.8302], ["O", 0.5186, 1.0, 0.6531], ["N", 0.1678, 0.03, 0.9141], ["O", 0.5212, 0.7781, 0.8516], ["O", 0.2161, 0.0456, 0.8062], ["Zn", 0.8392, 0.5011, 0.9365], ["Ti", 0.5404, 0.3616, 0.935], ["Zn", 0.3772, 0.4856, 0.8258], ["Zn", 0.6975, 0.8637, 0.8807], ["Ti", 0.4296, 0.6866, 0.7177], ["Ti", 0.9124, 0.9064, 0.7156], ["Ti", 0.037, 0.8626, 0.9368], ["Ti", 0.8341, 0.1417, 0.7238], ["O", 0.3519, 0.0417, 0.8673], ["Ti", 0.4868, 0.0193, 0.692], ["O", 0.3343, 0.177, 0.6492], ["Ti", 0.4889, 0.3264, 0.6711], ["O", 0.5225, 0.6099, 0.7347], ["O", 0.6423, 0.3478, 0.6487], ["N", 0.8922, 0.5549, 0.864], ["Zn", 0.9026, 0.1283, 0.8339], ["N", 0.8738, 0.0326, 0.8719], ["Zn", 0.0693, 0.477, 0.714], ["O", 0.1114, 0.7232, 0.8235], ["O", 0.5441, 0.0082, 0.9611], ["Ti", 0.6854, 0.9615, 0.6693], ["O", 0.2776, 0.531, 0.9065], ["Ti", 0.32, 0.8659, 0.7455], ["O", 0.1637, 0.8442, 0.9612], ["O", 0.1699, 0.1789, 0.8665], ["O", 0.2482, 0.1657, 0.7486], ["Ti", 0.8467, 0.4146, 0.7632], ["O", 0.2658, 0.5668, 0.802], ["O", 0.8161, 0.5409, 0.7458], ["Ti", 0.2233, 0.2121, 0.7851], ["O", 0.7872, 0.2344, 0.7515], ["O", 0.856, 0.7151, 0.9596], ["Ti", 0.2043, 0.3518, 0.886], ["O", 0.1772, 0.8732, 0.6507], ["N", 0.034, 0.1734, 0.7995], ["N", 0.6836, 0.5283, 0.9143], ["O", 0.6664, 0.8286, 0.6461], ["O", 0.9795, 0.5692, 0.6959], ["O", 0.3795, 0.8649, 0.9123], ["O", 0.7495, 0.9377, 0.8094], ["Zn", 0.4452, 0.2069, 0.7396], ["Ti", 0.8993, 0.9912, 0.7857], ["N", 0.5458, 0.5969, 0.8038], ["Ti", 0.3095, 0.4819, 0.6659], ["O", 0.8784, 0.8469, 0.9123], ["O", 0.5362, 0.846, 0.6967], ["O", 0.8502, 0.6464, 0.6486], ["Ti", 0.7116, 0.7165, 0.9312], ["Ti", 0.7202, 0.5508, 0.8713], ["O", 0.83, 0.1998, 0.9613], ["N", 0.0092, 0.5228, 0.9549], ["N", 0.1806, 0.3446, 0.9587], ["O", 0.0582, 0.8911, 0.7001], ["Ti", 0.7992, 0.39, 0.8385], ["Zn", 0.3839, 0.7173, 0.8838], ["O", 0.3647, 0.3069, 0.8126], ["O", 0.3296, 0.334, 0.9148], ["Ti", 0.0292, 0.0023, 0.8804], ["O", 0.9954, 0.4237, 0.823], ["Ti", 0.6351, 0.7554, 0.8267], ["N", 0.841, 0.0005, 0.6931], ["Ti", 0.8278, 0.174, 0.889], ["Ti", 0.9932, 0.1595, 0.6705], ["O", 0.6748, 0.1095, 0.7002], ["Ti", 0.832, 0.5002, 0.6679], ["Ti", 0.0614, 0.7194, 0.8684], ["O", 0.8883, 0.0194, 0.7469], ["O", 0.4657, 0.4684, 0.6487], ["Zn", 0.1835, 0.6882, 0.9413], ["O", 0.7232, 0.7091, 0.855], ["O", 0.7662, 0.4081, 0.7992], ["O", 0.0294, 0.275, 0.9022], ["O", 0.5049, 0.5032, 0.9586], ["N", 0.5715, 0.7419, 0.9113], ["N", 0.0292, 0.0335, 0.6476], ["O", 0.0468, 0.0238, 0.9617], ["Ti", 0.5198, 0.8409, 0.938], ["O", 0.6664, 0.8255, 0.9607], ["O", 0.3819, 0.7383, 0.7522], ["Zn", 0.085, 0.3763, 0.7847], ["O", 0.1498, 0.334, 0.6492], ["O", 0.7833, 0.7394, 0.724], ["O", 0.656, 0.457, 0.6963], ["O", 0.5499, 0.3895, 0.7572], ["O", 0.2364, 0.4511, 0.8529], ["O", 0.1679, 0.8328, 0.7668], ["Zn", 0.3103, 0.1539, 0.8424], ["Ti", 0.2167, 0.3085, 0.7207], ["N", 0.3596, 0.6812, 0.9576], ["O", 0.5016, 0.1831, 0.9174], ["Zn", 0.4138, 0.579, 0.7719], ["O", 0.8328, 0.1333, 0.6482], ["O", 0.3526, 0.2042, 0.9624], ["N", 0.2646, 0.5173, 0.7047], ["O", 0.1982, 0.6655, 0.8674], ["O", 0.3024, 0.8542, 0.7057], ["O", 0.9402, 0.8537, 0.7918], ["Zn", 0.589, 0.4354, 0.802], ["Ti", 0.1047, 0.8588, 0.8005], ["O", 0.0733, 0.7526, 0.9088], ["Ti", 0.2038, 0.1808, 0.9426], ["Ti", 0.6603, 0.5374, 0.731], ["Ti", 0.6768, 0.1796, 0.9391], ["O", 0.0315, 0.4797, 0.7587], ["O", 0.2448, 0.3782, 0.7621], ["Zn", 0.1135, 0.755, 0.6858], ["Zn", 0.0108, 0.3546, 0.9423], ["Ti", 0.348, 0.0181, 0.9041], ["O", 0.4561, 0.0386, 0.7466], ["Ti", 0.3393, 0.5035, 0.9413], ["N", 0.0082, 0.2735, 0.7102], ["N", 0.6608, 0.3393, 0.9594], ["O", 0.8086, 0.3066, 0.9121], ["O", 0.1347, 0.1467, 0.6962], ["O", 0.042, 0.8784, 0.8574]]}, "structure_after_r2scan": {"lattice_angstrom": [[9.567, 5.524, 0.0], [-9.567, 5.524, 0.0], [0.0, 0.0, 46.098]], "sites_fractional": [["Ga", 0.9894, 0.4908, 0.6085], ["Ga", 0.1641, 0.8337, 0.6108], ["Ga", 0.9972, 0.9982, 0.6074], ["Ga", 0.1623, 0.3292, 0.6074], ["Ga", 0.3307, 0.6622, 0.609], ["Ga", 0.3315, 0.1664, 0.6079], ["Ga", 0.4964, 0.4951, 0.6082], ["Ga", 0.6646, 0.8289, 0.6066], ["Ga", 0.4987, 0.9977, 0.6117], ["Ga", 0.6641, 0.3325, 0.6084], ["Ga", 0.8327, 0.663, 0.6088], ["Ga", 0.8317, 0.1631, 0.6089], ["N", 0.1613, 0.6634, 0.5971], ["N", 0.3338, 0.9981, 0.5961], ["N", 0.1661, 0.1659, 0.5937], ["N", 0.3302, 0.4962, 0.5942], ["N", 0.4957, 0.8317, 0.5955], ["N", 0.4974, 0.3305, 0.594], ["N", 0.6644, 0.661, 0.595], ["N", 0.8308, 0.9972, 0.5937], ["N", 0.6641, 0.1636, 0.5963], ["N", 0.8281, 0.497, 0.5933], ["N", 0.9983, 0.8309, 0.595], ["N", 0.9965, 0.3286, 0.5943], ["Ga", 0.1657, 0.6665, 0.5534], ["Ga", 0.3339, 0.9996, 0.5532], ["Ga", 0.167, 0.167, 0.5519], ["Ga", 0.3331, 0.4995, 0.5522], ["Ga", 0.499, 0.8337, 0.5528], ["Ga", 0.4998, 0.3331, 0.5521], ["Ga", 0.6667, 0.6654, 0.5524], ["Ga", 0.8336, 0.0002, 0.5519], ["Ga", 0.6661, 0.1661, 0.5532], ["Ga", 0.8325, 0.4998, 0.5519], ["Ga", 0.9999, 0.8328, 0.5527], ["Ga", 0.9995, 0.3327, 0.5522], ["N", 0.0, 0.5, 0.5384], ["N", 0.1667, 0.8333, 0.5384], ["N", 0.0, 0.0, 0.5384], ["N", 0.1667, 0.3333, 0.5384], ["N", 0.3333, 0.6667, 0.5384], ["N", 0.3333, 0.1667, 0.5384], ["N", 0.5, 0.5, 0.5384], ["N", 0.6667, 0.8333, 0.5384], ["N", 0.5, 0.0, 0.5384], ["N", 0.6667, 0.3333, 0.5384], ["N", 0.8333, 0.6667, 0.5384], ["N", 0.8333, 0.1667, 0.5384], ["Ga", 0.0, 0.5, 0.496], ["Ga", 0.1667, 0.8333, 0.496], ["Ga", 0.0, 0.0, 0.496], ["Ga", 0.1667, 0.3333, 0.496], ["Ga", 0.3333, 0.6667, 0.496], ["Ga", 0.3333, 0.1667, 0.496], ["Ga", 0.5, 0.5, 0.496], ["Ga", 0.6667, 0.8333, 0.496], ["Ga", 0.5, 0.0, 0.496], ["Ga", 0.6667, 0.3333, 0.496], ["Ga", 0.8333, 0.6667, 0.496], ["Ga", 0.8333, 0.1667, 0.496], ["N", 0.1667, 0.6667, 0.4821], ["N", 0.3333, 1.0, 0.4821], ["N", 0.1667, 0.1667, 0.4821], ["N", 0.3333, 0.5, 0.4821], ["N", 0.5, 0.8333, 0.4821], ["N", 0.5, 0.3333, 0.4821], ["N", 0.6667, 0.6667, 0.4821], ["N", 0.8333, 1.0, 0.4821], ["N", 0.6667, 0.1667, 0.4821], ["N", 0.8333, 0.5, 0.4821], ["N", 0.0, 0.8333, 0.4821], ["N", 1.0, 0.3333, 0.4821], ["Ga", 0.1667, 0.6667, 0.4396], ["Ga", 0.3333, 1.0, 0.4396], ["Ga", 0.1667, 0.1667, 0.4396], ["Ga", 0.3333, 0.5, 0.4396], ["Ga", 0.5, 0.8333, 0.4396], ["Ga", 0.5, 0.3333, 0.4396], ["Ga", 0.6667, 0.6667, 0.4396], ["Ga", 0.8333, 1.0, 0.4396], ["Ga", 0.6667, 0.1667, 0.4396], ["Ga", 0.8333, 0.5, 0.4396], ["Ga", 0.0, 0.8333, 0.4396], ["Ga", 1.0, 0.3333, 0.4396], ["N", 0.0, 0.5, 0.4257], ["N", 0.1667, 0.8333, 0.4257], ["N", 0.0, 0.0, 0.4257], ["N", 0.1667, 0.3333, 0.4257], ["N", 0.3333, 0.6667, 0.4257], ["N", 0.3333, 0.1667, 0.4257], ["N", 0.5, 0.5, 0.4257], ["N", 0.6667, 0.8333, 0.4257], ["N", 0.5, 0.0, 0.4257], ["N", 0.6667, 0.3333, 0.4257], ["N", 0.8333, 0.6667, 0.4257], ["N", 0.8333, 0.1667, 0.4257], ["Ga", 0.0, 0.5, 0.3833], ["Ga", 0.1667, 0.8333, 0.3833], ["Ga", 0.0, 0.0, 0.3833], ["Ga", 0.1667, 0.3333, 0.3833], ["Ga", 0.3333, 0.6667, 0.3833], ["Ga", 0.3333, 0.1667, 0.3833], ["Ga", 0.5, 0.5, 0.3833], ["Ga", 0.6667, 0.8333, 0.3833], ["Ga", 0.5, 0.0, 0.3833], ["Ga", 0.6667, 0.3333, 0.3833], ["Ga", 0.8333, 0.6667, 0.3833], ["Ga", 0.8333, 0.1667, 0.3833], ["N", 0.1667, 0.6667, 0.3694], ["N", 0.3333, 1.0, 0.3694], ["N", 0.1667, 0.1667, 0.3694], ["N", 0.3333, 0.5, 0.3694], ["N", 0.5, 0.8333, 0.3694], ["N", 0.5, 0.3333, 0.3694], ["N", 0.6667, 0.6667, 0.3694], ["N", 0.8333, 1.0, 0.3694], ["N", 0.6667, 0.1667, 0.3694], ["N", 0.8333, 0.5, 0.3694], ["N", 0.0, 0.8333, 0.3694], ["N", 1.0, 0.3333, 0.3694], ["H", 0.3333, 1.0, 0.3473], ["H", 0.1667, 0.1667, 0.3473], ["H", 0.3333, 0.5, 0.3473], ["H", 0.5, 0.8333, 0.3473], ["H", 0.6667, 0.6667, 0.3473], ["H", 0.6667, 0.1667, 0.3473], ["H", 0.8333, 0.5, 0.3473], ["H", 0.0, 0.8333, 0.3473], ["H", 1.0, 0.3333, 0.3473], ["Ga", 0.0019, 0.5057, 0.9957], ["Ga", 0.1685, 0.8361, 0.0007], ["Ga", 0.0048, 0.0041, 0.0009], ["Ga", 0.1681, 0.3366, 0.9998], ["Ga", 0.3375, 0.6693, 0.9988], ["Ga", 0.3379, 0.1716, 0.0023], ["Ga", 0.5018, 0.5012, 0.0], ["Ga", 0.6691, 0.8347, 0.0008], ["Ga", 0.5053, 0.0019, 0.0003], ["Ga", 0.6691, 0.3363, 0.0004], ["Ga", 0.8379, 0.6735, 0.9998], ["Ga", 0.8339, 0.1707, 0.0004], ["N", 0.1698, 0.6688, 0.013], ["N", 0.3377, 0.0029, 0.0133], ["N", 0.17, 0.1711, 0.0147], ["N", 0.3364, 0.5027, 0.0138], ["N", 0.5025, 0.8348, 0.0143], ["N", 0.5038, 0.338, 0.0147], ["N", 0.6683, 0.6672, 0.0138], ["N", 0.8364, 0.0034, 0.0132], ["N", 0.6678, 0.1695, 0.0147], ["N", 0.8369, 0.5053, 0.0129], ["N", 0.0032, 0.8376, 0.0147], ["N", 0.0018, 0.3385, 0.0131], ["Ga", 0.1666, 0.6658, 0.0555], ["Ga", 0.334, 1.0, 0.0563], ["Ga", 0.1668, 0.1677, 0.0567], ["Ga", 0.3337, 0.5005, 0.056], ["Ga", 0.4997, 0.833, 0.0563], ["Ga", 0.5011, 0.3346, 0.0567], ["Ga", 0.6669, 0.6663, 0.0562], ["Ga", 0.8338, 0.0008, 0.0561], ["Ga", 0.6667, 0.1671, 0.0566], ["Ga", 0.8347, 0.5009, 0.0555], ["Ga", 0.0002, 0.8336, 0.0566], ["Ga", 0.0005, 0.3349, 0.0556], ["N", 0.0, 0.5, 0.0702], ["N", 0.1667, 0.8333, 0.0702], ["N", 0.0, 0.0, 0.0702], ["N", 0.1667, 0.3333, 0.0702], ["N", 0.3333, 0.6667, 0.0702], ["N", 0.3333, 0.1667, 0.0702], ["N", 0.5, 0.5, 0.0702], ["N", 0.6667, 0.8333, 0.0702], ["N", 0.5, 0.0, 0.0702], ["N", 0.6667, 0.3333, 0.0702], ["N", 0.8333, 0.6667, 0.0702], ["N", 0.8333, 0.1667, 0.0702], ["Ga", 0.0, 0.5, 0.1127], ["Ga", 0.1667, 0.8333, 0.1127], ["Ga", 0.0, 0.0, 0.1127], ["Ga", 0.1667, 0.3333, 0.1127], ["Ga", 0.3333, 0.6667, 0.1127], ["Ga", 0.3333, 0.1667, 0.1127], ["Ga", 0.5, 0.5, 0.1127], ["Ga", 0.6667, 0.8333, 0.1127], ["Ga", 0.5, 0.0, 0.1127], ["Ga", 0.6667, 0.3333, 0.1127], ["Ga", 0.8333, 0.6667, 0.1127], ["Ga", 0.8333, 0.1667, 0.1127], ["N", 0.1667, 0.6667, 0.1266], ["N", 0.3333, 1.0, 0.1266], ["N", 0.1667, 0.1667, 0.1266], ["N", 0.3333, 0.5, 0.1266], ["N", 0.5, 0.8333, 0.1266], ["N", 0.5, 0.3333, 0.1266], ["N", 0.6667, 0.6667, 0.1266], ["N", 0.8333, 1.0, 0.1266], ["N", 0.6667, 0.1667, 0.1266], ["N", 0.8333, 0.5, 0.1266], ["N", 0.0, 0.8333, 0.1266], ["N", 1.0, 0.3333, 0.1266], ["Ga", 0.1667, 0.6667, 0.169], ["Ga", 0.3333, 1.0, 0.169], ["Ga", 0.1667, 0.1667, 0.169], ["Ga", 0.3333, 0.5, 0.169], ["Ga", 0.5, 0.8333, 0.169], ["Ga", 0.5, 0.3333, 0.169], ["Ga", 0.6667, 0.6667, 0.169], ["Ga", 0.8333, 1.0, 0.169], ["Ga", 0.6667, 0.1667, 0.169], ["Ga", 0.8333, 0.5, 0.169], ["Ga", 0.0, 0.8333, 0.169], ["Ga", 1.0, 0.3333, 0.169], ["N", 0.0, 0.5, 0.1829], ["N", 0.1667, 0.8333, 0.1829], ["N", 0.0, 0.0, 0.1829], ["N", 0.1667, 0.3333, 0.1829], ["N", 0.3333, 0.6667, 0.1829], ["N", 0.3333, 0.1667, 0.1829], ["N", 0.5, 0.5, 0.1829], ["N", 0.6667, 0.8333, 0.1829], ["N", 0.5, 0.0, 0.1829], ["N", 0.6667, 0.3333, 0.1829], ["N", 0.8333, 0.6667, 0.1829], ["N", 0.8333, 0.1667, 0.1829], ["Ga", 0.0, 0.5, 0.2254], ["Ga", 0.1667, 0.8333, 0.2254], ["Ga", 0.0, 0.0, 0.2254], ["Ga", 0.1667, 0.3333, 0.2254], ["Ga", 0.3333, 0.6667, 0.2254], ["Ga", 0.3333, 0.1667, 0.2254], ["Ga", 0.5, 0.5, 0.2254], ["Ga", 0.6667, 0.8333, 0.2254], ["Ga", 0.5, 0.0, 0.2254], ["Ga", 0.6667, 0.3333, 0.2254], ["Ga", 0.8333, 0.6667, 0.2254], ["Ga", 0.8333, 0.1667, 0.2254], ["N", 0.1667, 0.6667, 0.2392], ["N", 0.3333, 1.0, 0.2392], ["N", 0.1667, 0.1667, 0.2392], ["N", 0.3333, 0.5, 0.2392], ["N", 0.5, 0.8333, 0.2392], ["N", 0.5, 0.3333, 0.2392], ["N", 0.6667, 0.6667, 0.2392], ["N", 0.8333, 1.0, 0.2392], ["N", 0.6667, 0.1667, 0.2392], ["N", 0.8333, 0.5, 0.2392], ["N", 0.0, 0.8333, 0.2392], ["N", 1.0, 0.3333, 0.2392], ["H", 0.3333, 1.0, 0.2614], ["H", 0.1667, 0.1667, 0.2614], ["H", 0.3333, 0.5, 0.2614], ["H", 0.5, 0.8333, 0.2614], ["H", 0.6667, 0.6667, 0.2614], ["H", 0.6667, 0.1667, 0.2614], ["H", 0.8333, 0.5, 0.2614], ["H", 0.0, 0.8333, 0.2614], ["H", 1.0, 0.3333, 0.2614], ["O", 0.6593, 0.0301, 0.9101], ["O", 0.9167, 0.4329, 0.6449], ["O", 0.4426, 0.1542, 0.6956], ["O", 0.3301, 0.6274, 0.6481], ["Ti", 0.1611, 0.0237, 0.6685], ["O", 0.7904, 0.2145, 0.8519], ["N", 0.61, 0.3706, 0.8549], ["O", 0.3697, 0.3602, 0.697], ["Ti", 0.1213, 0.5541, 0.8276], ["O", 0.5183, 0.9971, 0.6533], ["N", 0.1607, 0.019, 0.9137], ["O", 0.4995, 0.763, 0.8521], ["O", 0.2048, 0.0342, 0.8057], ["Zn", 0.8319, 0.4909, 0.9361], ["Ti", 0.5324, 0.3499, 0.9352], ["Zn", 0.3448, 0.4702, 0.826], ["Zn", 0.6839, 0.8506, 0.8805], ["Ti", 0.4276, 0.6803, 0.7179], ["Ti", 0.9058, 0.8945, 0.7163], ["Ti", 0.0271, 0.8513, 0.9369], ["Ti", 0.83, 0.1352, 0.7251], ["O", 0.3397, 0.0275, 0.8668], ["Ti", 0.4847, 0.0125, 0.6924], ["O", 0.3318, 0.1732, 0.6485], ["Ti", 0.4855, 0.3223, 0.6714], ["O", 0.521, 0.6062, 0.7345], ["O", 0.6383, 0.3436, 0.6481], ["N", 0.8734, 0.5438, 0.8605], ["Zn", 0.9023, 0.1249, 0.8344], ["N", 0.8605, 0.0198, 0.8713], ["Zn", 0.0618, 0.4717, 0.7145], ["O", 0.0906, 0.7119, 0.8212], ["O", 0.534, 0.9976, 0.9605], ["Ti", 0.6853, 0.9569, 0.6699], ["O", 0.2694, 0.519, 0.904], ["Ti", 0.3133, 0.8565, 0.7447], ["O", 0.1553, 0.8345, 0.9606], ["O", 0.158, 0.1667, 0.8662], ["O", 0.23, 0.1517, 0.7484], ["Ti", 0.8461, 0.4029, 0.7698], ["O", 0.2415, 0.5594, 0.802], ["O", 0.7976, 0.5109, 0.749], ["Ti", 0.2064, 0.1945, 0.7854], ["O", 0.7953, 0.2275, 0.7554], ["O", 0.8499, 0.7114, 0.9601], ["Ti", 0.1845, 0.338, 0.885], ["O", 0.174, 0.8696, 0.6505], ["N", 0.0176, 0.1595, 0.7985], ["N", 0.6779, 0.5208, 0.9158], ["O", 0.6669, 0.8271, 0.6459], ["O", 0.9736, 0.5655, 0.6954], ["O", 0.3571, 0.8458, 0.912], ["O", 0.7277, 0.9129, 0.8087], ["Zn", 0.4229, 0.1888, 0.7385], ["Ti", 0.8793, 0.9744, 0.7859], ["N", 0.5174, 0.5783, 0.804], ["Ti", 0.3073, 0.4754, 0.666], ["O", 0.8686, 0.8395, 0.9123], ["O", 0.5338, 0.8406, 0.6966], ["O", 0.8457, 0.6415, 0.6484], ["Ti", 0.7054, 0.7102, 0.9317], ["Ti", 0.7042, 0.5359, 0.8732], ["O", 0.8218, 0.1878, 0.9607], ["N", 0.0031, 0.5145, 0.9542], ["N", 0.1747, 0.3373, 0.9581], ["O", 0.0549, 0.8881, 0.7001], ["Ti", 0.7626, 0.3679, 0.8388], ["Zn", 0.3575, 0.7069, 0.8826], ["O", 0.3486, 0.2953, 0.8124], ["O", 0.3166, 0.3222, 0.914], ["Ti", 0.0168, 0.9904, 0.8805], ["O", 0.9537, 0.4168, 0.8121], ["Ti", 0.6104, 0.736, 0.8274], ["N", 0.8412, 0.9954, 0.6934], ["Ti", 0.8128, 0.1591, 0.8885], ["Ti", 0.992, 0.1544, 0.671], ["O", 0.6745, 0.1057, 0.7012], ["Ti", 0.8273, 0.4952, 0.6678], ["Ti", 0.0408, 0.7065, 0.8676], ["O", 0.8684, 0.002, 0.747], ["O", 0.4636, 0.4632, 0.6482], ["Zn", 0.1774, 0.6805, 0.9403], ["O", 0.6979, 0.6883, 0.855], ["O", 0.7099, 0.38, 0.8006], ["O", 0.0149, 0.2578, 0.9027], ["O", 0.4945, 0.492, 0.9584], ["N", 0.5634, 0.7308, 0.9116], ["N", 0.0278, 0.0292, 0.6474], ["O", 0.0403, 0.0174, 0.9611], ["Ti", 0.5118, 0.8278, 0.9383], ["O", 0.6572, 0.8175, 0.9609], ["O", 0.3763, 0.7304, 0.7521], ["Zn", 0.0685, 0.3586, 0.7817], ["O", 0.1479, 0.3305, 0.6488], ["O", 0.7816, 0.7232, 0.7222], ["O", 0.6532, 0.4461, 0.696], ["O", 0.524, 0.376, 0.7537], ["O", 0.1862, 0.4187, 0.8502], ["O", 0.1581, 0.8268, 0.7643], ["Zn", 0.3012, 0.1446, 0.8428], ["Ti", 0.2105, 0.3059, 0.7208], ["N", 0.3516, 0.6678, 0.957], ["O", 0.4929, 0.1739, 0.917], ["Zn", 0.3972, 0.5693, 0.7715], ["O", 0.8325, 0.1295, 0.6486], ["O", 0.346, 0.1969, 0.9619], ["N", 0.26, 0.5103, 0.7046], ["O", 0.1727, 0.6479, 0.8649], ["O", 0.2985, 0.8458, 0.7049], ["O", 0.9292, 0.8421, 0.7882], ["Zn", 0.5576, 0.4219, 0.7966], ["Ti", 0.0926, 0.8485, 0.7982], ["O", 0.0484, 0.7356, 0.908], ["Ti", 0.1969, 0.1716, 0.9418], ["Ti", 0.6559, 0.5231, 0.7311], ["Ti", 0.6674, 0.1689, 0.9389], ["O", 0.0268, 0.4763, 0.7568], ["O", 0.2361, 0.3697, 0.762], ["Zn", 0.1075, 0.7509, 0.6856], ["Zn", 0.0024, 0.3438, 0.9424], ["Ti", 0.3382, 0.0077, 0.9038], ["O", 0.4504, 0.0293, 0.7452], ["Ti", 0.3311, 0.492, 0.9399], ["N", 0.0061, 0.2664, 0.7111], ["N", 0.6525, 0.3263, 0.9593], ["O", 0.7979, 0.2945, 0.9116], ["O", 0.1374, 0.1469, 0.695], ["O", 0.0244, 0.8672, 0.8569]]}, "definitions": "The barrier for holes is the channel's valence edge less the insulator's, and that for electrons is the insulator's conduction edge less the channel's. By our own rule, the glass's valence edge passes over one filled level for every 20 anions, which in oxides usually puts it 0.2 to 0.7 eV under the highest, and with nitrogen can put it further. Its conduction edge passes over up to as many empty levels that are spread over fewer than ten atoms.", "run_times": ["r²SCAN and HSE06 on the channel's crystal (4 atoms): 11 s on 16 vCPUs (Intel Xeon).", "melt, quench and vibrations of the glass with PET-MAD, 6 runs (112 atoms): 2,513 to 3,206 s each on 4 vCPUs (AMD EPYC).", "r²SCAN relaxation of the glass in the DFT code, 6 runs (112 atoms): 380 to 791 s each on 16 vCPUs (Intel Xeon).", "levels of the glass in the DFT code, once with HSE06 and twice with dielectric-dependent PBE0, 6 runs (112 atoms): 504 to 1,305 s each on 16 vCPUs (Intel Xeon).", "melt and quench of the insulator on the channel with PET-MAD, 10 runs (296 atoms): 675 to 3,005 s each on 16 vCPUs (AMD EPYC, Intel Xeon).", "r²SCAN relaxation of the stack in the DFT code, 10 runs (386 atoms): 637 to 1,239 s each on 16 vCPUs (Intel Xeon)."]}